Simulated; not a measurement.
{"formula": "K2ZnZr2F12·6H2O", "space_group": "P2_1/c", "property": "a calculation that gave no result", "of": {"calculation": "Bader's analysis"}, "method": {"name": "Bader's analysis, for the crystal as relaxed in r²SCAN", "program": "dft"}, "notes": ["The remaining notes are on the crystal's structure and ground state.", "The gap in r²SCAN is typically 20 to 30% too narrow, by our tests."], "structure": {"cell": {"a": 6.57, "b": 9.984, "c": 12.905, "beta": 113.98}, "sites": [["K", "4e", 0.384, 0.2196, 0.416], ["Zn", "2a", 0, 0, 0], ["Zr", "4e", 0.1879, 0.0149, 0.648], ["O", "4e", 0.0888, 0.6178, 0.6471], ["O", "4e", 0.1847, 0.6282, 0.4389], ["O", "4e", 0.2853, 0.1172, 0.0715], ["H", "4e", 0.0823, 0.6949, 0.3893], ["H", "4e", 0.1179, 0.5706, 0.7178], ["H", "4e", 0.1943, 0.6921, 0.6637], ["H", "4e", 0.2383, 0.5751, 0.3914], ["H", "4e", 0.269, 0.1832, 0.1236], ["H", "4e", 0.4163, 0.0634, 0.1169], ["F", "4e", 0.0349, 0.6161, 0.005], ["F", "4e", 0.0784, 0.033, 0.319], ["F", "4e", 0.1588, 0.2124, 0.6902], ["F", "4e", 0.3496, 0.6641, 0.1943], ["F", "4e", 0.3585, 0.0275, 0.824], ["F", "4e", 0.4266, 0.0698, 0.6002]], "relaxed_in": "r²SCAN", "starting_structure": "a measured one from the Crystallography Open Database"}, "ground_state": {"method": "r²SCAN", "program": "dft", "energy_above_hull_meV_per_atom": 0, "magnetic_order": "none"}, "notes_on_the_results": {"notes": ["The DFT code has no result, since this run didn't finish."]}, "run_times": {"this_calculation": ["r²SCAN single point with Bader charges, stopped by an error, 3 runs (70 atoms, 60 k-points): 3.4 to 6.7 min each on 16 vCPUs (AMD EPYC), summing to 14 min."]}}